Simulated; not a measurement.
{"formula": "CuUSn2S5", "space_group": "Cmc2_1", "property": "magnetic ordering temperature, exchange couplings and magnons", "method": {"name": "r²SCAN+rVV10 fit to collinear orders' energies, with a classical Monte Carlo", "program": "The DFT code and UppASD 6.0.2", "known_error": "Our tests had too few crystals with such spins to give its error."}, "notes": ["The couplings are from the energies of collinear orders, with the relaxed crystal held. 10 runs were made, in cells of up to 36 atoms. The k-meshes have 48 to 120 points.", "The Curie–Weiss temperature is much rougher than an ordering temperature, and can have the wrong sign where couplings compete.", "With the same couplings, quantum spins S would have mean-field and Curie–Weiss temperatures (S + 1)/S times as large as these classical ones.", "The remaining notes are on the crystal's structure and ground state.", "A partly filled 5f shell has several states in r²SCAN, and a calculation can end in one that is up to 0.1 eV per atom above the lowest, with another gap and another ranking of the magnetic orders.", "The ground state's moments on uranium are the spins alone, without the orbital moments that spin–orbit coupling brings. The real moments on uranium, and their order, may be quite different, or they may vanish.", "r²SCAN puts the filled 5f levels of uranium too high and the empty ones too low, so the real gap may be much wider than r²SCAN's.", "r²SCAN+rVV10 can choose the wrong magnetic order, or give one to a crystal that really has none."], "caution": "Some of these results are doubtful; see the notes after them.", "structure": {"cell": {"a": 3.956, "b": 17.716, "c": 12.004}, "sites": [["Cu", "4a", 0, 0.071, 0], ["U", "4a", 0, 0.295, 0.4261], ["Sn", "4a", 0, 0.3784, 0.797], ["Sn", "4a", 0, 0.4138, 0.169], ["S", "4a", 0, 0.0088, 0.1667], ["S", "4a", 0, 0.1456, 0.4429], ["S", "4a", 0, 0.1934, 0.0671], ["S", "4a", 0, 0.2241, 0.781], ["S", "4a", 0, 0.4417, 0.4005]], "relaxed_in": "r²SCAN+rVV10", "starting_structure": "a calculated one from the Alexandria database"}, "values": {"neel_temperature_K": null}, "ground_state": {"method": "r²SCAN+rVV10", "program": "dft", "energy_above_hull_meV_per_atom": 64, "magnetic_order": "antiferromagnetic"}, "notes_on_the_results": {"notes": ["Because of the f moments of U, none of the figures below is given as a value.", "They are fitted to E = −Σ J e·e over pairs of unit vectors, so a positive J favours parallel spins. There are 3 couplings, out to 9.1 Å, which take in those of longer bonds. Of the couplings, 1 is too small to tell from none, and taken as none. The fit has no separate term for one bond within that reach, at 7.91 Å, so its coupling is either missing or taken in by others. The model lacks a coupling between spins two steps apart along a row of neighbours, at 7.9 Å, which no order in a merely doubled cell can show. The fit misses the energies by 0.29 meV per spin, where those energies span 7.6 meV per spin. So large a misfit could hide weak couplings that matter, so the results are rough. The spins are U 1.0 μB, by the orders' net moments. In this method it is a metal, whose couplings can reach much further than these cells show, so the fit is rougher than an insulator's. Spin–orbit coupling is left out, and the functional describes the f moments of U badly, so what follows may be far from the truth.", "The chief couplings in meV, each with the first atom's number of such neighbours and how their spins lie: U–U −3.61 (2 at 3.96 Å, opposed), +0.18 (4 at 9.08 Å, half opposed).", "All of one atom's couplings add up to: U +7.22 meV. In such a sum each counts as positive where it favours this order. In the model, parallel spins lie 6.9 meV per spin above this order, with the structure held.", "This order isn't quite stable in the model, but cooling it in UppASD finds nothing that is lower by a thousandth of its energy.", "In a classical Monte Carlo (UppASD) it orders at 0.67 K, against 28 K in mean field. In two directions or three the order has next to no stiffness against a slow twist, since its couplings are weak there, or cancel. The Monte Carlo's figure then rests on what little holds the order together, and on the shape of the sample that was simulated, so it isn't given as a value. Whether and where the real crystal orders would also depend on quantum fluctuations and on the anisotropy, which is left out. The Curie–Weiss temperature is −25 K.", "Magnons, by UppASD's linear spin-wave theory without anisotropy: their band is 14 meV wide, and long waves travel at 8.1 km/s in the fastest direction. The long waves' speed in the slowest direction couldn't be settled. The higher magnons would be broadened by the electrons' spin flips. The model holds these small moments at a fixed size, so its magnons may be far off.", "The remaining notes are on the crystal's structure and ground state.", "The crystal's relaxation moved far from the starting structure."]}, "run_times": {"this_property": ["r²SCAN+rVV10 single point, 10 runs (spin-polarised): from 37 s (18 atoms, 120 k-points) to 4.8 min (36 atoms, 48 k-points) on 16 vCPUs, summing to 21 min.", "UppASD, classical Heisenberg Monte Carlo temperature scan with the model's ground state and spin waves (4 spins and 12 couplings per cell, supercells of some thousands of spins): 63 s on 16 vCPUs (AMD EPYC).", "Together these used 6.0 vCPU-hours."]}}